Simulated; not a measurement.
{"material": "amorphous Ta₃₃W₃₁Ba₁₉Ti₁₇ oxide", "nominal_atomic_percent": {"Ba": 5.78, "O": 69.56, "Ta": 10.05, "Ti": 5.18, "W": 9.44}, "how_its_cells_were_made": "The learned potential PET-MAD-S 1.6 cooled 6 melts of about 100 atoms (starting temperature 4100 to 4500 K) at 90 to 99 K/ps, with its pressure corrected to DFT's, to 45% of their starting temperature, and then to 300 K in a few ps. VASP, in r²SCAN+rVV10 without spin, then relaxed each glass's atoms and volume at 0 K. Springs kept the hot anions from pairing. So fast a quench leaves more disorder than a real glass has, and the composition may really crystallise or unmix.", "cell": "Number 5 of 6. One cell's values scatter about the glass's.", "atoms_in_the_cell": {"Ba": 6, "O": 68, "Ta": 10, "Ti": 5, "W": 9}, "structure": {"method": "A learned potential's quench, last relaxed in r²SCAN+rVV10 by our DFT code.", "cubic_cell_side_angstrom": 11.499, "positions_angstrom": {"Ba": [[7.59, 6.98, 11.39], [4.57, 10.34, 2.96], [3.87, 2.39, 8.96], [0.03, 0.56, 2.88], [10.92, 3.9, 5.87], [1.52, 7.15, 0.03]], "O": [[2.19, 1.55, 1.67], [10.83, 0.29, 8.49], [6.01, 5.17, 2.53], [6.0, 7.95, 1.83], [0.13, 7.99, 9.4], [5.07, 3.56, 5.05], [0.54, 6.36, 2.67], [0.29, 7.97, 6.62], [8.28, 11.27, 7.82], [7.36, 9.1, 4.44], [2.11, 10.72, 4.46], [6.6, 9.34, 9.71], [9.15, 9.42, 10.5], [7.75, 4.52, 5.77], [8.61, 4.34, 8.33], [4.78, 2.63, 2.36], [11.03, 9.25, 4.19], [8.75, 7.51, 8.68], [11.21, 3.06, 8.5], [6.61, 1.06, 5.51], [3.38, 6.84, 2.22], [9.92, 1.5, 6.19], [3.98, 5.76, 4.47], [3.46, 3.51, 11.43], [3.0, 0.26, 7.13], [2.95, 2.78, 6.36], [0.35, 5.18, 10.4], [1.94, 7.8, 4.42], [6.31, 6.42, 6.83], [0.08, 9.31, 0.86], [10.71, 4.16, 1.66], [2.39, 4.33, 2.51], [6.55, 0.68, 2.8], [10.69, 5.8, 8.0], [4.79, 8.18, 4.42], [9.18, 10.53, 5.35], [9.94, 9.44, 7.79], [6.05, 3.44, 7.68], [3.99, 9.99, 9.18], [6.77, 6.61, 4.4], [6.14, 5.76, 9.14], [1.08, 1.84, 4.74], [8.97, 4.76, 10.81], [1.66, 1.46, 9.92], [3.77, 5.3, 7.46], [10.33, 2.77, 10.84], [9.17, 10.63, 1.7], [10.12, 6.87, 0.65], [4.05, 1.1, 4.37], [3.74, 7.01, 9.71], [7.45, 2.38, 0.5], [4.88, 0.68, 10.51], [7.38, 3.07, 3.65], [9.48, 5.25, 3.98], [6.92, 11.05, 0.26], [1.77, 4.92, 5.14], [9.2, 7.66, 2.99], [0.16, 10.78, 6.24], [5.19, 10.12, 5.94], [7.19, 9.16, 7.03], [8.34, 4.98, 1.8], [2.54, 9.27, 6.78], [4.76, 8.16, 7.37], [10.82, 0.22, 11.21], [9.37, 1.76, 1.87], [9.31, 7.61, 5.76], [5.52, 0.04, 7.93], [4.42, 9.79, 0.37]], "Ta": [[10.25, 5.94, 2.2], [6.2, 8.08, 5.67], [10.43, 4.52, 9.56], [2.21, 6.08, 3.64], [7.6, 4.92, 3.73], [5.18, 6.8, 2.96], [11.41, 1.54, 9.73], [5.76, 2.06, 4.12], [1.2, 9.31, 5.31], [9.1, 3.41, 0.79]], "Ti": [[8.18, 9.25, 8.62], [2.52, 1.15, 5.4], [7.73, 0.84, 1.45], [6.72, 11.19, 6.71], [3.53, 4.39, 5.76]], "W": [[3.95, 10.24, 7.42], [9.22, 8.72, 4.44], [3.2, 3.0, 1.59], [10.67, 7.68, 8.0], [10.01, 11.37, 6.8], [4.71, 6.59, 8.34], [7.14, 4.75, 7.45], [5.48, 10.55, 10.71], [10.15, 10.16, 0.28]]}}, "density": {"method": "The volume that VASP's r²SCAN+rVV10 gave after the learned potential's quench.", "known_error": "It was 4% from the measured density (root mean square) in 45 oxide glasses and dense films.", "g_per_cm3": 6.13}, "thermal_conductivity": {"method": "Calculated by the harmonic theory of Allen and Feldman, in r²SCAN+rVV10 without spin, by our plane-wave PAW DFT code. That relaxed the cell's atoms again at its volume, to 0.003 eV/Å, and found its force constants by perturbation theory, at 500 eV and Γ. They were interpolated to 4×4×4 wavevectors, with the long-ranged forces of the Born charges. A mode's diffusivity sums its couplings to the others by the heat flux, and we gave that sum's delta function a Gaussian's standard deviation of 1.1 meV, which is four spacings of the lower half of the modes. The modes have Bose–Einstein statistics, and the structure is frozen at every temperature. Anharmonicity, the long free paths of sound waves, any electrons' heat and a film's interfaces are left out.", "known_error": "It usually reads low, and it failed its check on films. For about 55 bulk oxide glasses at room temperature, it gave a median 0.8 of the measured value, and 0.65 to 1.1 for eight in ten. About a quarter of those were measured as diffusivities, which we multiplied by our own heat capacities. For 19 oxide and nitride films the median was 0.8 too, but that range was 0.5 to 1.6, and it predicted the changes between one laboratory's films no better than assuming none. In–Zn and In–Ga–Zn oxides read 0.45 to 0.75, and no oxide of Hf or Zr could be checked. Other temperatures are nearly unchecked, and the cold values can be much lower still, as Si₃N₄'s was at 100 K.", "at_300_k_w_per_m_k": 0.495, "along_x_y_and_z_at_300_k_w_per_m_k": [0.476, 0.542, 0.467], "by_temperature_w_per_m_k": {"100 K": 0.269, "150 K": 0.351, "200 K": 0.412, "250 K": 0.459, "300 K": 0.495, "400 K": 0.544, "500 K": 0.573, "600 K": 0.592}}, "dielectric_response": {"method": "Perturbation theory in r²SCAN+rVV10 by our DFT code, on a shifted 2×2×2 mesh, with the ions' part from the harmonic modes at Γ. One soft mode can dominate that part in a cell.", "known_error": "These weren't themselves checked against measurements. In 356 oxide cells both constants were a median 2% above those of a method in VASP, whose static constant erred by about 25% against measured oxides. That one was 1.6 to 1.8 times too high for five of nine films with much La or Zr, and only 0.4 to 0.6 of the four highest measured constants, those of Nb₂O₅, SrTa₂O₆, LaLuO₃ and a bismuth borate.", "electronic_dielectric_constant": 3.8, "static_dielectric_constant": 16.5, "mean_born_charges_e": {"Ba": 3.01, "O": -2.17, "Ta": 6.02, "Ti": 4.58, "W": 5.15}}, "run_times": ["r²SCAN+rVV10 relaxation, perturbation theory with a field and Allen–Feldman sums in our DFT code (98 atoms): 650 s on 16 vCPUs (AMD EPYC)."]}